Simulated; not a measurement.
{"formula": "Ba2CaV2O8", "space_group": "R-3m", "property": "phonon spectrum", "method": {"name": "harmonic phonons by finite displacements in r²SCAN", "program": "Our DFT code for the forces and phonopy 4.13 for the interpolation, with our own scripts for the force constants and sums", "known_error": "In our tests of r²SCAN, 11 of 136 crystals with a measured structure had an imaginary mode, and in 7 crystals whose lowest mode was at 20i to 73i cm⁻¹, VASP's lay within 9 cm⁻¹ of it."}, "notes": ["The force constants are from frozen waves at 4 distinct wavevectors, on a superlattice that is at least 11 Å across.", "The LO–TO splitting is from Born charges and ε∞ found by perturbation theory in our DFT code with r²SCAN.", "The optical frequencies at Γ are without the shift of the longitudinal modes.", "The zone's boundary is listed only where a wave doubles the cell.", "The dispersion's lines are in the reciprocal axes of the conventional cell, and run from Γ up to the wave that doubles the primitive cell. A point with * is interpolated, which is least sure for the lowest branches, and can make a real mode imaginary. At ζ = 0 the longitudinal modes have their shift for that direction.", "A negative frequency is an imaginary one.", "Wavevectors q are in the reciprocal axes of the conventional cell.", "The remaining notes are on the crystal's structure and ground state.", "In our tests on thirteen oxides of pentavalent V, the gap in r²SCAN was from 13% narrower than the measured one to 30% wider, and more often wider."], "caution": "Some of these results are doubtful; see the notes after them.", "structure": {"cell": {"a": 5.711, "c": 20.779}, "sites": [["Ba", "6c", 0, 0, 0.2014], ["Ca", "3a", 0, 0, 0], ["V", "6c", 0, 0, 0.4006], ["O", "6c", 0, 0, 0.3203], ["O", "18h", 0.1685, 0.8315, 0.0939]], "relaxed_in": "r²SCAN", "starting_structure": "a calculated one from the Open Quantum Materials Database"}, "values": {"has_imaginary_modes": true, "most_imaginary_frequency_cm-1": -84, "most_imaginary_at": "q = (0, 0, 3/2)", "highest_frequency_cm-1": 1013, "optical_frequencies_at_gamma_cm-1": [-69, -69, 84, 84, 98, 98, 106, 106, 113, 125, 129, 130, 130, 138, 141, 141, 192, 197, 317, 317, 342, 342, 360, 360, 377, 384, 384, 414, 785, 785, 789, 789, 831, 849, 912, 938], "highest_longitudinal_frequency_at_gamma_cm-1": 1013, "frequencies_at_zone_boundary_cm-1": {"q = (0, 0, 3/2)": [-84, -84, 45, 45, 72, 72, 87, 87, 108, 109, 109, 125, 129, 130, 130, 136, 136, 141, 146, 201, 225, 331, 331, 335, 335, 359, 359, 385, 385, 400, 417, 782, 782, 792, 792, 856, 860, 911, 1013], "q = (0, 1/2, 1)": [-70, 44, 45, 64, 66, 74, 86, 99, 105, 111, 118, 120, 134, 141, 158, 168, 183, 188, 196, 205, 206, 308, 315, 338, 339, 342, 354, 378, 381, 381, 398, 784, 790, 814, 825, 852, 870, 929, 936], "q = (1/2, 0, 1/2)": [-67, 39, 62, 65, 67, 85, 90, 98, 100, 102, 103, 119, 129, 134, 168, 175, 186, 192, 196, 200, 207, 303, 315, 320, 337, 341, 372, 376, 385, 389, 401, 785, 788, 817, 819, 846, 875, 920, 933]}, "dispersion_cm-1": {"(ζ, 0, 0)": {"ζ = 0": [-69, -36, 0, 0, 0, 84, 84, 98, 106, 106, 109, 113, 125, 129, 130, 130, 138, 141, 192, 197, 227, 317, 317, 342, 342, 360, 367, 377, 384, 384, 414, 785, 785, 789, 831, 849, 888, 912, 938], "ζ = 3/4*": [-76, -21, 45, 56, 66, 74, 95, 98, 102, 105, 107, 126, 129, 134, 149, 157, 164, 166, 167, 188, 217, 323, 323, 328, 345, 348, 371, 380, 383, 390, 398, 783, 791, 796, 823, 846, 864, 912, 974], "ζ = 1*": [-81, -81, 35, 35, 78, 78, 88, 88, 89, 108, 108, 125, 129, 129, 131, 131, 135, 135, 156, 196, 237, 326, 326, 339, 339, 359, 359, 385, 385, 396, 417, 783, 783, 792, 792, 854, 860, 911, 1013], "ζ = 3/2": [-70, 44, 45, 64, 66, 74, 86, 99, 105, 111, 118, 120, 134, 141, 158, 168, 183, 188, 196, 205, 206, 308, 315, 338, 339, 342, 354, 378, 381, 381, 398, 784, 790, 814, 825, 852, 870, 929, 936]}, "(ζ, ζ, 0)": {"ζ = 0": [-69, -36, 0, 0, 0, 84, 84, 98, 106, 106, 109, 113, 125, 129, 130, 130, 138, 141, 192, 197, 227, 317, 317, 342, 342, 360, 367, 377, 384, 384, 414, 785, 785, 789, 831, 849, 888, 912, 938], "ζ = 1/3*": [-52, -48, 59, 71, 74, 80, 82, 93, 111, 117, 124, 140, 140, 158, 165, 166, 170, 174, 188, 197, 211, 311, 323, 333, 341, 345, 365, 371, 373, 383, 394, 786, 787, 825, 827, 851, 867, 922, 930], "ζ = 1/2": [-70, 44, 45, 64, 66, 74, 86, 99, 105, 111, 118, 120, 134, 141, 158, 168, 183, 188, 196, 205, 206, 308, 315, 338, 339, 342, 354, 378, 381, 381, 398, 784, 790, 814, 825, 852, 870, 929, 936]}, "(0, 0, ζ)": {"ζ = 0": [-69, -69, 0, 0, 0, 84, 84, 98, 98, 106, 106, 113, 125, 129, 130, 130, 141, 141, 155, 197, 260, 317, 317, 342, 342, 360, 360, 384, 384, 389, 414, 785, 785, 789, 789, 849, 859, 912, 1013], "ζ = 3/4*": [-77, -77, 27, 27, 70, 82, 82, 90, 90, 108, 108, 124, 125, 129, 132, 132, 136, 136, 157, 195, 246, 322, 322, 340, 340, 359, 359, 384, 384, 394, 416, 784, 784, 791, 791, 852, 860, 912, 1013], "ζ = 3/2": [-84, -84, 45, 45, 72, 72, 87, 87, 108, 109, 109, 125, 129, 130, 130, 136, 136, 141, 146, 201, 225, 331, 331, 335, 335, 359, 359, 385, 385, 400, 417, 782, 782, 792, 792, 856, 860, 911, 1013]}}, "density_of_states": {"bin_width_cm-1": 100, "percent_of_modes": [17, 31, 3, 25, 1, 0, 0, 6, 9, 5, 0], "percent_imaginary": 3.6}, "mean_frequency_cm-1": null, "zero_point_energy_meV_per_atom": null, "vibrational_entropy_J_per_K_mol_atoms": null, "isochoric_heat_capacity_J_per_K_mol_atoms": null}, "ground_state": {"method": "r²SCAN", "program": "our DFT code", "energy_above_hull_meV_per_atom": 54, "magnetic_order": "none"}, "notes_on_the_results": {"notes": ["There are imaginary modes at 4 of the 4 wavevectors that were calculated. The lowest calculated mode is 84i cm⁻¹ at q = (0, 0, 3/2). It has 72% of its kinetic energy on O and 26% on Ca, and moves the atoms mostly perpendicular to c. O moves furthest. So the crystal would distort at 0 K, unless zero-point motion prevents it. Heat can make such a structure stable, which harmonic phonons can't show.", "The sums over the modes don't count as values, since they need every mode to be real. With every imaginary mode, which is 3.6% of all, taken as a real one of the same size, the sums over the zone give a mean frequency of 330 cm⁻¹, a zero-point energy of 61.3 meV per atom, and at 298 K an entropy of 26.7 and a heat capacity of 19.5 J/(K·mol of atoms). The lowest gap in the spectrum runs from 260 to 303 cm⁻¹."]}, "run_times": {"this_property": ["Our DFT code, r²SCAN single point, 13 runs (13 atoms, 4×4×4 k-mesh): 9 to 20 s each on 4 vCPUs, summing to 3.5 min.", "Our DFT code, r²SCAN single point, 32 runs (26 atoms, 32 k-points): 5 to 24 s each on 16 vCPUs, summing to 4.3 min.", "Our DFT code, r²SCAN DFPT permittivity and Born charges with their ground state (13 atoms, 4×4×4 k-mesh, further k-points of its own for the field's response): 6 s on 16 vCPUs (AMD EPYC).", "phonopy, phonon spectrum and thermal properties from given force constants (13 atoms): 4 s on 4 vCPUs (AMD EPYC).", "phonopy, phonon density of states from given force constants (13 atoms): 2 s on 4 vCPUs (AMD EPYC).", "phonopy, phonon dispersion from given force constants (13 atoms): 2 s on 4 vCPUs (AMD EPYC).", "Together these used 86 vCPU-minutes."]}}